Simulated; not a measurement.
{"formula": "KNaS2O7", "space_group": "P-1", "property": "lattice thermal conductivity", "of": {"temperature_K": 600}, "method": {"name": "the phonons' Boltzmann equation with three-phonon, four-phonon and isotope scattering, and wave-like tunnelling between branches, on forces from r²SCAN", "program": "The DFT code, phono3py 4.13 and FourPhonon 1.3, with our own scripts for the force constants", "known_error": "In our tests near 300 K, some in PBEsol, crystals that were too anharmonic for this method or had imaginary modes came out at 0.3 to 4 times the measured value."}, "notes": ["The crystal is taken as perfectly ordered, and any mixing of its elements on one kind of site, as in a solid solution, would usually lower the conductivity, and greatly if their masses differ widely.", "An element's sites are numbered in the order in which the structure lists them.", "Wavevectors q are in the reciprocal axes of the conventional cell.", "The remaining notes are on the crystal's structure and ground state.", "The gap in r²SCAN is typically 20 to 30% too narrow, by our tests."], "caution": "Some of these results are doubtful; see the notes after them.", "values": {"conductivity_W_per_m_K": null}, "structure": {"cell": {"a": 5.887, "b": 7.161, "c": 7.41, "alpha": 100.98, "beta": 90.63, "gamma": 95.45}, "sites": [["K", "2i", 0.2179, 0.2778, 0.4333], ["Na", "2i", 0.1952, 0.1516, 0.9003], ["S", "2i", 0.2808, 0.671, 0.9039], ["S", "2i", 0.2982, 0.7787, 0.3067], ["O", "2i", 0.1087, 0.8953, 0.3085], ["O", "2i", 0.1073, 0.8019, 0.8943], ["O", "2i", 0.2266, 0.4815, 0.7964], ["O", "2i", 0.2804, 0.6544, 0.4394], ["O", "2i", 0.2682, 0.6217, 0.1126], ["O", "2i", 0.4804, 0.1154, 0.6952], ["O", "2i", 0.4898, 0.2436, 0.1134]], "relaxed_in": "r²SCAN", "starting_structure": "a calculated one from the Materials Project"}, "ground_state": {"method": "r²SCAN", "program": "dft", "energy_above_hull_meV_per_atom": 0, "magnetic_order": "none"}, "notes_on_the_results": {"notes": ["The conductivity isn't settled, since at 600 K the calculated widths of its phonons are on average 38.1% of their frequencies, counting none as over 100%, and we trust this perturbation theory only up to 8%. Without four-phonon scattering, whose calculated rates are unsure once they are so high, the mean width would be 9.0%. The fitted force constants give no imaginary phonon.", "The solution itself came to 1.03 W/(m K), as a mean over directions. That and the figures below may be far off, and count as no values. In our tests, crystals that were too anharmonic mostly came out at 0.4 to 0.9 times their measured conductivities, but CuI at 4 times. The force constants were fitted to the forces in 142 randomly displaced supercells, with Born charges found by perturbation theory with r²SCAN.", "By direction, the solution came to 1.19 W/(m K) along a, 1.07 along b and 0.86 along c, and its principal values are 0.84, 1.07 and 1.19. The lowest lies 8° from the normal to a and b.", "The heat capacity is 2.57 MJ/(m³ K). In displacements as large as classical thermal motion's, the cubic forces are 19% of the harmonic ones. The strongest bonds set that figure, which says little of a loosely held atom. Over all the modes, most of which carry little heat, the phonons' widths are on average 38.1% of their frequencies, and would be 9.0% without four-phonon scattering. Four-phonon collisions make 51% of the scattering of those that carry the heat.", "Half of the heat is carried by phonons below 159 cm⁻¹, and nine tenths below 763, in a spectrum that reaches 1350 and whose widest gap runs from 817 to 1043. Half is carried by free paths of over 0.95 nm, in modes that hold 1.0% of the heat capacity. Half is carried by phonons that are faster than 2.3 km/s, and half by those that live longer than 0.39 ps. These medians follow whichever modes still carry the heat, so more scattering can raise them.", "By frequency, in steps of 100 cm⁻¹ from zero, the shares of the heat are 46, 8, 2, 1, 0, 18, 5 and 17%, with 3% above 800. By branch, counted from the lowest at each wavevector, the first 6 carry 12, 18, 13, 1, 1 and 1%, and the other 60 together 55%.", "These are the 8 modes with the largest shares of the heat on this mesh of 343 wavevectors, each with its number of equivalent wavevectors, its frequency, speed and lifetime, and their joint share: branch 3 at q = (0, 0, 1/7), ×2, 28 cm⁻¹, 4.3 km/s, 1.8 ps, 3.5%; branch 3 at q = (1/7, 0, 0), ×2, 39 cm⁻¹, 4.4 km/s, 0.90 ps, 2.5%; branch 1 at q = (0, 0, 1/7), ×2, 11 cm⁻¹, 2.5 km/s, 3.6 ps, 2.4%; branch 46 at q = (0, 1/7, 0), ×2, 571 cm⁻¹, 6.4 km/s, 0.81 ps, 2.2%; branch 2 at q = (0, 0, 1/7), ×2, 14 cm⁻¹, 2.3 km/s, 3.3 ps, 1.9%; branch 2 at q = (0, 1/7, 0), ×2, 16 cm⁻¹, 2.4 km/s, 2.4 ps, 1.6%; branch 2 at q = (1/7, 0, 0), ×2, 17 cm⁻¹, 2.6 km/s, 1.6 ps, 1.5%; branch 54 at q = (0, 1/7, −1/7), ×2, 769 cm⁻¹, 7.2 km/s, 0.46 ps, 1.4%. The modes nearest Γ also stand for the longer waves that the mesh misses, so their shares, and those of the lowest frequencies, depend on the mesh. The four-phonon rates are sampled at random, so the lifetime and share of a mode that is scattered mostly that way can be far off.", "It would be 26% higher without four-phonon scattering, the same with one isotope of each element, and the same by relaxation times. Tunnelling between modes gives 89% of it, or 0.91 W/(m K), which is left out of the shares of the heat above. In grains of 100 nm, whose walls scatter every phonon, it is 1.03 W/(m K), or 100% as much. That includes 0.92 W/(m K) of tunnelling, which was calculated again with the walls' scattering added to the modes' widths. Of the heat in those grains, tunnelling aside, half is carried below 164 cm⁻¹ and nine tenths below 764, and the lowest three branches carry 42%. With tunnelling, the conductivity within such a grain is 1.18 W/(m K) along a, 1.07 along b and 0.86 along c. Tunnelling isn't calculated again for the mean values without four-phonon scattering and with one isotope of each element, but is held at 0.91 W/(m K).", "By the fitted force constants, the lowest optical mode at Γ is 54 cm⁻¹, with 41% of its kinetic energy on O (12% on O2), 26% on K, 18% on S (11% on S2) and 15% on Na; and the lowest mode of the waves that double the cell, at q = (0, 1/2, 0), is 29 cm⁻¹, moving the atoms mostly along a, with 43% of its kinetic energy on O, 24% on S (12% on S1 and 12% on S2) and 24% on K. Under 40 cm⁻¹ the fit can be off by tens of cm⁻¹, and can hide a weak instability. A mode can be low because its atoms are heavy, so these shares needn't show which atom is held most loosely.", "At 600 K its phonons are strongly damped. Heat then also shifts their frequencies, which is left out, and can change the value by a third or more. The widths and the four-phonon share may be too high, and the conductivity too low, since the crystal has stiff bonds, with phonons up to 1350 cm⁻¹, and where such bonds swing, as in a molecular ion, this method can overstate four-phonon scattering.", "A separate calculation of its harmonic spectrum, by frozen waves, found no imaginary mode at its own wavevectors."]}, "run_times": {"this_property": ["Drawing of randomly displaced supercells: 4 s on 4 vCPUs (AMD EPYC).", "r²SCAN single point, 132 runs: from 5 s (66 atoms, 6 k-points) to 25 s (110 atoms, 2×2×2 k-mesh) on 16 vCPUs (AMD EPYC), summing to 28 min.", "r²SCAN single point, 14 runs (66 atoms, 4 k-points): 14 to 24 s each on 4 vCPUs (AMD EPYC), summing to 4.5 min.", "r²SCAN DFPT permittivity and Born charges with their ground state (22 atoms, 36 k-points, further k-points of its own for the field's response): 16 s on 16 vCPUs (AMD EPYC).", "phono3py and FourPhonon, phonon Boltzmann transport with three-phonon scattering and randomly sampled four-phonon processes, after a fit of force constants to given forces (22 atoms, 343 three-phonon q-points): 24 min on 16 vCPUs (AMD EPYC).", "Together these used 14 vCPU-hours."]}}